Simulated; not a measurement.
{"formula": "FeBO3", "space_group": "R-3c", "property": "relaxed structure and ground state", "method": {"name": "AM05", "program": "VASP 6.6.1", "in_general": "The crystal is relaxed with density functional theory in VASP, a plane-wave PAW code, using AM05, a GGA functional, with spin. DFT starts from a learned potential's guess (PET-MAD or PET-OMat) where that lies near the starting structure, and from the starting structure too where the guess goes far. A few collinear magnetic orders are tried wherever a moment survives, and the relaxation keeps the starting symmetry unless such an order lowers it. All this is at 0 K, for perfectly ordered crystals, without zero-point energy, spin–orbit coupling, a Hubbard U or long-range dispersion forces. VASP gives the energies, forces and stresses, and our own optimiser moves the atoms and the cell, with the stress corrected for the finite cutoff."}, "structure": {"cell": {"a": 4.612, "c": 14.398}, "sites": [["Fe", "6b", 0, 0, 0], ["B", "6a", 0, 0, 0.25], ["O", "18e", 0.2994, 0, 0.25]], "relaxed_in": "AM05", "starting_structure": "a measured one from the Crystallography Open Database", "before_relaxation": {"space_group": "R-3c", "cell": {"a": 4.626, "c": 14.493}, "sites": [["Fe", "6b", 0, 0, 0], ["B", "6a", 0, 0, 0.25], ["O", "18e", 0.2981, 0, 0.25]]}}, "values": {"volume_Å3_per_atom": 8.84, "density_g_per_cm3": 4.31, "band_gap_eV": 0.66, "least_direct_gap_eV": 0.66, "magnetic_order": "antiferromagnetic", "net_spin_moment_μB_per_formula_unit": 0.0, "largest_atomic_spin_moment_μB": 3.63}, "measured": ["Measured at an unlisted temperature: a = 4.626 Å and c = 14.493 Å (Diehl, Solid State Communications, 1975; COD 1511131). The relaxed volume is 1.3% smaller. In the measured cell, the relaxed fractional coordinates put every atom within 0.01 Å of its measured place."], "notes_on_the_results": {"notes": ["Relaxed FeBO₃: space group R-3c, 10 atoms in the primitive cell, 8.84 Å³ per atom, 4.31 g/cm³", "Neighbours: Fe has 6 O at 2.02 Å [FeO₆ octahedron]. B has 3 O at 1.38 Å. O has 1 B at 1.38 Å and 2 Fe at 2.02 Å. The shortest Fe–Fe distance is 3.58 Å.", "Elemental O couldn't be calculated in AM05, so there is no formation energy.", "Magnetism: undecided, since the states that were compared may fill their orbitals differently. The results here are for the one that ends lowest, which is antiferromagnetic, with no net moment. Spins are opposed in all of the Fe–Fe pairs at 3.58 Å and in none at 4.61 Å. The spins form alternating (001) layers, 2.4 Å apart. The moments within atomic spheres, whose radii are about 0.4 of each atom's shortest bond and so grow with it, are Fe ±3.63 μB.", "This is the lowest state found from 11 collinear starts. On the structure relaxed from parallel spins, rougher runs with fewer k-points give the states these energies in meV per Fe, by the share of Fe–Fe pairs that are opposed: this order (all at 3.61 Å and none at 4.65 Å), −283; 2/3 at 3.61 Å and 2/3 at 4.65 Å, −204; half at 3.61 Å and 2/3 at 4.65 Å, −183; half at 3.61 Å and none at 4.65 Å, −166; parallel, 0. With each relaxed and with the full k-points, this state lies 294 meV per Fe below parallel spins. The list leaves out further states, from −141 up. In the list, the state at 0 is a metal.", "The starting symmetry leaves electrons in a partly filled degenerate level, so strains that split it were tried too, and led to this state. Parallel spins weren't found with it split alike, so the difference between the two isn't a coupling of spins alone, and isn't counted as one.", "Band gap (AM05): 0.66 eV, direct, at the zone-boundary point k = (0.5, 0, 0.5). Here k is in the reciprocal axes of the conventional cell."]}, "run_times": {"this_calculation": ["VASP, AM05 single point, 13 runs (10 atoms): from 23 s (196 k-points, light settings) to 90 s (245 k-points, spin-polarised) on 16 vCPUs, summing to 9.8 min.", "VASP, AM05 single point, 4 runs (20 atoms, spin-polarised, light settings): from 44 s (98 k-points) to 1.9 min (100 k-points) on 32 vCPUs, summing to 5.9 min.", "The learned potential PET-OMat, finite-difference Hessian to precondition DFT's relaxation, 7 runs (10 atoms): 7 to 8 s each on 4 vCPUs (Intel Xeon), summing to 52 s.", "VASP, AM05 relaxation, 7 runs (10 atoms): from 92 s (100 k-points, spin-polarised, 3 steps) to 7.8 min (245 k-points, spin-polarised, 6 steps) on 16 vCPUs, summing to 24 min.", "VASP, AM05 single point with band energies (10 atoms, 245 k-points, bands at 666 k-points, spin-polarised): 6.4 min on 16 vCPUs (Intel Xeon).", "Together these used 14 vCPU-hours."]}}